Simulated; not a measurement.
{"subject": "Diffusion of one Ti adatom on monolayer WS₂ under 1.5% of biaxial tension", "series": ["Adatoms on monolayer WS₂ under 1.5% of biaxial tension, in which the adatom changes", "Ti adatoms on monolayer WS₂, under strain, in which the biaxial strain changes"], "substrate": "The cell has W₁₆S₃₂ and one adatom, in 12.87 × 12.87 Å at 60°, and is 18.6 Å high. The sheet is free-standing, with no atom held, and its unstrained r²SCAN+rVV10 lattice constant is 3.170 Å. The clean slab was relaxed in each semilocal method, also from one random shake, which found nothing lower by over 0.02 eV.", "method": {"r²SCAN+rVV10": "Plane-wave PAW in the DFT code, with a cutoff of 450 eV (the middle of a smooth one), 2 × 2 k-points centred on Γ, Gaussian smearing of 0.01 eV extrapolated to zero, and a dipole correction. Spin is collinear, with a free moment. Each site and saddle is converged to 0.03 eV/Å on DFT's own forces, and each saddle's DFT curvature along its path is negative or nearly zero, unless a doubt says otherwise. Forces had an SCF tolerance of 1e-6 eV an atom, which is looser than the default. Each energy had the default, and the program's search for lower electronic states.", "rev-vdW-DF2": "Converged in the same way at its own lattice constant (+0.1%), with a cutoff of 420 eV. Its points began at r²SCAN+rVV10's, and it had no search of its own for other sites or paths.", "PBEsol": "Converged in the same way at its own lattice constant (-0.8%), with a cutoff of 420 eV. r²SCAN+rVV10's points didn't give its barriers, so it had a search of its own, from those paths.", "HSE06+D3(BJ)": "Single points on r²SCAN+rVV10's structures, at 420 eV, with the search for lower electronic states. D3 has its published weights, under which its coefficients can jump along a path, so the barriers are HSE06's without it. Only each route's highest saddle was repeated.", "search": "The learned potential PET-MAD-S v1.6.0, corrected to this case's 30 r²SCAN+rVV10 points, proposed the structures. From 6 unlike places it found 3 sites and traced 3 paths between sites. Exchange with the surface's atoms isn't covered. Every energy here is DFT's, but which sites a saddle joins, and the stability of each point in other directions, rest on that corrected potential.", "left_out": "The energies have no zero-point or thermal part, and no spin–orbit coupling. The cell is neutral, and the surface has no defects but those named."}, "known_errors": ["Against 87 measured barriers on flat faces, mostly of metals, r²SCAN+rVV10's median error is 26% (0.08 eV), more often too high than too low, which misses our mark of 20%. Between cases that share an adatom or a substrate and differ by over 0.1 eV, it has the right order in 169 of 186 pairs, with a mean error of 47% of the mean difference. The measurements have errors too, and those of different laboratories sometimes differ severalfold. Only 9 of them aren't on metals (Ge(001), Si(001), TiO2(110), graphene), and there the median error is 31% (0.09 eV), or 26% in PBEsol.", "Against 26 measured adsorption energies of metal atoms, nearly all on metals, r²SCAN+rVV10's median error is 26% (0.53 eV; always guessing the measured median gives 15%), and it binds too strongly in 21. That misses our mark of 10%.", "A harder search from other starts, begun on another potential, was made for 10 random cases of this sort. It changed 1 of 8 barriers by over 0.03 eV (+0.03 eV), and 1 more had a value in only one of the searches. Rearranged structures are only met by chance, and it met one over 0.1 eV below the usual search's lowest in none of those cases. In one its lowest site was 0.4 eV (15%) higher.", "In 5 random cases on sheets, a wider cell changed barriers by a mean of 0.01 eV (2% of their mean size) and at most 0.02 eV, and adsorption energies by a mean of 0.03 eV (1% of their mean size) and at most 0.08 eV. In 1 case the larger cell gave no barrier."], "meanings": "An adsorption energy is from the clean slab and the free atom, and is negative where the atom binds. A barrier for hopping is the highest saddle on the lowest route that was found from the adatom's lowest site to a copy of it, less that site's energy. A structure counts as rearranged, and not as a site, if an atom of the slab has left its place, or if the adatom lies over 2 Å below where it would touch the slab from above (by covalent radii).", "energies_eV": {"barrier for hopping, in the easiest direction": {"r²SCAN+rVV10": 0.457, "PBEsol": 0.653, "HSE06": 0.439}, "adsorption energy": {"r²SCAN+rVV10": -1.932, "PBEsol": -2.576, "HSE06+D3(BJ)": -1.919}}, "agreement_between_methods": ["The barrier for hopping spans 0.214 eV among these 4 methods, or 40% of their mean size.", "The adsorption energy spans 0.657 eV among these 4 methods, or 30% of their mean size.", "They agree on the sign of each energy that more than one of them gives."], "rates_per_second": {"about": "At 25, 100, 250 and 400 °C, for crossing one copy of that saddle from the site that its barrier counts from, by transition-state theory with no tunnelling or recrossing. Every method takes r²SCAN+rVV10's prefactors, which treat the adatom alone, on a held slab, as a quantum harmonic oscillator. The prefactors haven't been checked against measurements, and an error of 0.1 eV in a barrier changes a rate 49-fold at 25 °C and 5.6-fold at 400 °C.", "hopping, in the easiest direction": {"prefactor": "1.5e13, 1.5e13, 1.4e13, 1.4e13 (from vibrations of 4.7, 5.2 and 5.5 THz at the site, and 2.2 and 4.4 THz across the saddle)", "r²SCAN+rVV10": "2.8e5, 9.9e6, 5.7e8, 5.4e9", "rev-vdW-DF2": "8.2e2, 9.3e4, 2.0e7, 4.1e8", "PBEsol": "1.4e2, 2.2e4, 7.4e6, 1.8e8", "HSE06": "5.7e5, 1.7e7, 8.5e8, 7.4e9", "fastest_over_slowest": "4.1e3, 7.8e2, 1.2e2, 40"}}, "routes_in_r²SCAN+rVV10": {"barrier for hopping, in the easiest direction": "Routes of this height span the whole plane. On the corrected potential one of them has 2 moves, of 1.8 and 1.9 Å, and advances by (-3.2, 0.0) Å."}, "sites_and_saddles_in_r²SCAN+rVV10": {"lowest site": {"place": "the site above W", "nearest_neighbours_A": "1 S at 2.36, 1 S at 2.38, 1 S at 2.43, 1 W at 2.98", "height_over_the_clean_slab's_outermost_atom_A": 1.47, "most_displaced_atom_of_the_slab": "S, by 0.11 Å", "adatom's_Bader_charge_e": 1.1, "adatom's_Hirshfeld_moment_muB": 2.25, "cell's_moment_muB": 4.0, "highest_filled_and_lowest_empty_level_at_the_sampled_k_points_from_the_vacuum_eV": {"r²SCAN+rVV10": [-3.58, -3.25], "HSE06+D3(BJ)": [-3.59, -3.0]}, "atoms_around_the_adatom_A": "Ti 0.00 0.00 0.00; S 1.60 1.01 -1.41; S -0.09 -1.91 -1.42; S -1.71 0.96 -1.44; W -0.05 0.01 -2.98; S 3.15 -1.84 -1.46; S -0.07 3.76 -1.47; S -3.31 -1.85 -1.47"}, "saddle of the hop": {"energy_over_the_lowest_site_eV": 0.457, "place": "0.4 Å from a hexagon's centre", "nearest_neighbours_A": "1 S at 2.42, 1 S at 2.59, 1 S at 2.84", "height_over_the_clean_slab's_outermost_atom_A": 1.83, "most_displaced_atom_of_the_slab": "S, by 0.04 Å", "adatom's_Bader_charge_e": 0.78, "adatom's_Hirshfeld_moment_muB": 2.8, "cell's_moment_muB": 4.0, "highest_filled_and_lowest_empty_level_at_the_sampled_k_points_from_the_vacuum_eV": {"r²SCAN+rVV10": [-3.89, -3.62], "HSE06+D3(BJ)": [-3.69, -3.36]}, "adatom's_rough_share_of_the_motion_along_the_path": 0.61, "atoms_around_the_adatom_A": "Ti 0.00 0.00 0.00; S 1.22 -1.02 -1.82; S -0.42 1.80 -1.81; S -1.97 -0.98 -1.81; W 1.22 0.86 -3.37; S 2.83 1.80 -1.81; W -0.38 -1.93 -3.39; W -2.00 0.87 -3.38"}, "other site 1": {"energy_over_the_lowest_site_eV": 0.448, "place": "a hexagon's centre", "nearest_neighbours_A": "1 S at 2.57, 1 S at 2.59, 1 S at 2.74", "height_over_the_clean_slab's_outermost_atom_A": 1.9, "most_displaced_atom_of_the_slab": "S, by 0.04 Å", "adatom's_Bader_charge_e": 0.73, "adatom's_Hirshfeld_moment_muB": 2.88, "cell's_moment_muB": 4.0, "highest_filled_and_lowest_empty_level_at_the_sampled_k_points_from_the_vacuum_eV": {"r²SCAN+rVV10": [-3.81, -3.58]}, "atoms_around_the_adatom_A": "Ti 0.00 0.00 0.00; S 1.43 -0.97 -1.91; S -0.14 1.75 -1.91; S -1.72 -0.98 -1.89; W 1.48 0.87 -3.48; W -0.15 -1.93 -3.47; W -1.76 0.87 -3.47; S 3.07 1.79 -1.90"}}, "in_the_other_searches": {"PBEsol": {"lowest site": {"place": "the site above W", "nearest_neighbours_A": "2 S at 2.32, 1 S at 2.38, 1 W at 2.91", "size_of_the_adatom's_moment_muB": 2.07}, "saddle of the easiest hop": {"place": "0.3 Å from a hexagon's centre", "nearest_neighbours_A": "2 S at 2.29, 1 S at 2.52, 1 W at 3.28", "size_of_the_adatom's_moment_muB": 2.26}}}, "clean_surface": {"band_edges_on_a_Γ_centred_3x3_mesh_from_the_vacuum_eV": {"r²SCAN+rVV10": [-5.85, -4.26], "HSE06+D3(BJ)": [-6.06, -4.08]}, "the_same_at_the_k_points_of_the_adatom's_runs,_which_can_miss_the_edges": {"r²SCAN+rVV10": [-5.85, -3.97], "HSE06+D3(BJ)": [-6.06, -3.77]}}, "free_atom": {"moment_muB": {"r²SCAN+rVV10": 4.0, "rev-vdW-DF2": 3.5, "PBEsol": 4.0, "HSE06+D3(BJ)": 2.0}, "note": "Each is that method's lowest state, while the real atom has 2 unpaired electrons (by ASE's table)."}, "run_times": ["r²SCAN+rVV10 scan of a sheet's lattice constant in the DFT code (3 atoms): 13 s on 8 vCPUs (AMD EPYC).", "r²SCAN+rVV10 relaxation of a clean slab (48 atoms): 109 s on 16 vCPUs (AMD EPYC).", "search for sites and paths on the learned potential PET-MAD-S v1.6.0 (49 atoms): 175 s on 8 vCPUs (Intel Xeon).", "r²SCAN+rVV10 single points that steer the search in the DFT code, 5 runs (49 atoms): 13 to 22 s each on one H100.", "search for sites and paths on the learned potential PET-MAD-S v1.6.0, corrected to the DFT points so far, 9 runs (49 atoms): 142 to 617 s each on 8 vCPUs (AMD EPYC, Intel Xeon).", "r²SCAN+rVV10 points that settle a minimum, and its search for lower states, in the DFT code, 2 runs (49 atoms): 42 to 67 s each on one H100.", "r²SCAN+rVV10 points that settle a saddle, and its search for lower states, in the DFT code (49 atoms): 106 s on one H100.", "r²SCAN+rVV10 single point of a clean slab, with the search for lower states, in the DFT code (48 atoms): 109 s on 16 vCPUs (AMD EPYC).", "r²SCAN+rVV10 states of a free atom in the DFT code (1 atoms): 146 s on 8 vCPUs (AMD EPYC).", "r²SCAN+rVV10 single point of a clean slab, for its band edges, in the DFT code (48 atoms): 9 s on one H200.", "r²SCAN+rVV10 single points for the adatom's vibrations in the DFT code, 2 runs (49 atoms): 31 s each on one H100.", "rev-vdW-DF2 scan of a sheet's lattice constant in the DFT code (3 atoms): 23 s on 8 vCPUs (AMD EPYC).", "rev-vdW-DF2 relaxation of a clean slab, 2 runs (48 atoms): 16 to 61 s each on 16 vCPUs (AMD EPYC).", "rev-vdW-DF2 single point of a clean slab, with the search for lower states, in the DFT code (48 atoms): 30 s on 16 vCPUs (AMD EPYC).", "rev-vdW-DF2 states of a free atom in the DFT code (1 atoms): 72 s on 8 vCPUs (AMD EPYC).", "rev-vdW-DF2 points that settle a minimum, and its search for lower states, in the DFT code (49 atoms): 89 s on one H100.", "rev-vdW-DF2 points that settle a saddle, and its search for lower states, in the DFT code (49 atoms): 105 s on one H100.", "PBEsol scan of a sheet's lattice constant in the DFT code (3 atoms): 12 s on 8 vCPUs (AMD EPYC).", "PBEsol relaxation of a clean slab, 2 runs (48 atoms): 7 to 35 s each on 16 vCPUs (AMD EPYC).", "PBEsol single point of a clean slab, with the search for lower states, in the DFT code (48 atoms): 26 s on 16 vCPUs (AMD EPYC).", "PBEsol states of a free atom in the DFT code (1 atoms): 24 s on 8 vCPUs (AMD EPYC).", "PBEsol points that settle a minimum, and its search for lower states, in the DFT code, 2 runs (49 atoms): 44 to 52 s each on one H100.", "PBEsol points that settle a saddle, and its search for lower states, in the DFT code, 4 runs (49 atoms): 47 to 74 s each on one H100.", "PBEsol single points that steer the search in the DFT code, 2 runs (49 atoms): 11 to 22 s each on one H100.", "HSE06+D3(BJ) single point of a clean slab, with the search for lower states, in the DFT code (48 atoms): 28 s on one H200.", "HSE06+D3(BJ) states of a free atom in the DFT code (1 atoms): 34 s on 8 vCPUs (AMD EPYC).", "HSE06+D3(BJ) single point of a clean slab, for its band edges, in the DFT code (48 atoms): 9 s on one H200.", "HSE06+D3(BJ) single points, with the search for lower states, in the DFT code (49 atoms): 62 s on one H100."]}